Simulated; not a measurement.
{"formula": "BaCr0.25Co0.75P2O7", "space_group": "P-1", "property": "random alloy", "of": {"alloy": "BaCr1-xCoxP2O7", "x": 0.75}, "method": {"name": "r²SCAN+U (U = 2.3 eV on Co and 1 eV on Cr) on a special quasirandom cell of 88 atoms, at 0 K and without the entropy of mixing; the gap is HSE06's without spin–orbit coupling, from that cell's highest filled level to its lowest empty one", "program": "The DFT code, and icet 4.0 for the arrangement", "known_error": "In our tests on 44 magnetic insulators of 3d metals, HSE06 missed the measured gap, mostly an edge of absorption, by 0.7 eV on average, and was usually too wide."}, "notes": ["The gap is that of one small arrangement, whose outermost levels may lie on a few atoms, so it can differ in a larger cell.", "In our tests two codes' mixing energies differed by up to 1.3 meV per atom, which here would be 0.08 eV in the interaction parameter.", "r²SCAN+U can choose the wrong magnetic order for an end member, or give one to a crystal that really has none.", "The cell holds only 2 Cr atoms, so it is a rough stand-in for a random alloy.", "The distances are means over each shared site's 5 nearest atoms.", "The formation energy is relative to bcc Ba, Co's fitted energy, Cr's fitted energy, black P (measured enthalpies usually start from red P or else from white P, which lies higher) and O₂'s fitted energy."], "caution": "Some of these results are doubtful; see the notes after them.", "structure": {"cell": {"a": 5.343, "b": 7.339, "c": 7.596, "alpha": 77.22, "beta": 91.55, "gamma": 85.69}, "sites": [["Ba", "2i", 0.2047, 0.2238, 0.4313], [{"Cr": 0.25, "Co": 0.75}, "2i", 0.1941, 0.3757, 0.8977], ["P", "2i", 0.2891, 0.8127, 0.9008], ["P", "2i", 0.3008, 0.7322, 0.2872], ["O", "2i", 0.0765, 0.6117, 0.3002], ["O", "2i", 0.0991, 0.661, 0.9103], ["O", "2i", 0.2152, -0.0176, 0.756], ["O", "2i", 0.2724, 0.8746, 0.0918], ["O", "2i", 0.2937, 0.8485, 0.4281], ["O", "2i", 0.4436, 0.275, 0.1059], ["O", "2i", 0.45, 0.3862, 0.7038]], "relaxed_in": "r²SCAN+U", "starting_structure": "one between the relaxed BaCrP2O7 and BaCoP2O7, both begun in the structure of BaCrP2O7, which is a measured one from the Crystallography Open Database"}, "values": {"band_gap_eV": 3.49, "mixing_energy_meV_per_atom": 1.4, "interaction_parameter_eV_per_shared_site": 0.08, "formation_energy_eV_per_atom": -2.668, "net_spin_moment_μB_per_atom": 0.0, "mean_sizes_of_spin_moments_in_atomic_spheres_μB": {"Co": 2.59, "Cr": 3.12}, "density_g_per_cm3": 4.23, "volume_Å3_per_atom": 13.15, "volume_above_vegards_law_percent": 0.1, "mean_nearest_neighbour_distances_Å": {"Cr–O": 2.11, "Co–O": 2.07}}, "ground_state": {"method": "r²SCAN+U", "program": "dft", "energy_above_hull_meV_per_atom": 8}, "notes_on_the_results": {"notes": ["Among measured and predicted phases the hull is of BaCoP2O7 (P-1), BaCr2(P2O7)2 (P-1), Ba2P2O7 (Pnma) and Co, and lies 7 meV per atom below the end members in this structure, from which the mixing energy is taken.", "The cell's spins were started in the antiferromagnetic order that was found for BaCoP2O7, with its ions' orbitals filled as in the end members. No other start was tried, so a lower state may exist, and a real alloy's spins may be disordered. The mixing energy is taken from each end member's own lowest state, which for BaCrP2O7 is antiferromagnetic.", "The structure is the supercell's average, in BaCrP2O7's symmetry, and the atoms lie up to 0.14 Å from its sites. A learned potential took the relaxation's first steps, and DFT finished it.", "The lowest calculated mixture of competing phases rests on the fitted energy of Co, with which that metal's compounds are usually off by 0.1 eV for each of its atoms, and seldom by over 0.3. Alloys and other metal-rich compounds of Co are left out in r²SCAN+U, and one of them might lower the mixture."]}, "run_times": {"this_property": ["The learned potential PET-OMat, first guess at the structure, which DFT may not use, 2 runs (22 atoms): 10 s each on 4 vCPUs.", "r²SCAN+U single point, 29 runs (spin-polarised): from 9 s (22 atoms, 36 k-points, light settings) to 52 s (44 atoms, 72 k-points) on 16 vCPUs, summing to 8.8 min.", "r²SCAN+U search for the lowest filling of the orbitals, 3 runs (22 atoms, 12 k-points, spin-polarised, light settings): 41 s to 3.3 min each on 4 vCPUs (AMD EPYC), summing to 5.5 min.", "r²SCAN+U search for the lowest filling of the orbitals, 2 runs (44 atoms, spin-polarised, light settings): 12 s (6 k-points) and 48 s (8 k-points) on 16 vCPUs (AMD EPYC).", "r²SCAN+U relaxation (22 atoms, 36 k-points, spin-polarised, 8 steps): 35 s on 16 vCPUs (AMD EPYC).", "r²SCAN+U single point with band energies, 2 runs (44 atoms, 72 k-points, spin-polarised): 80 s (bands at 59 k-points) and 96 s (bands at 87 k-points) on 16 vCPUs (AMD EPYC).", "r²SCAN+U single point, 33 runs (spin-polarised): from 8 s (22 atoms, 36 k-points) to 11 min (88 atoms, 48 k-points) on 16 vCPUs (AMD EPYC), summing to 21 min.", "r²SCAN+U single point (22 atoms, 36 k-points, light settings): 14 s on 4 vCPUs (AMD EPYC).", "r²SCAN+U relaxation, 3 runs (spin-polarised): from 20 s (22 atoms, 36 k-points, 8 steps) to 3.9 min (88 atoms, 12 k-points, 7 steps) on 16 vCPUs (AMD EPYC), summing to 4.7 min.", "r²SCAN+U single point with band energies, 4 runs (spin-polarised): from 85 s (44 atoms, 75 k-points, bands at 30 k-points) to 13 min (88 atoms, 48 k-points, bands at 53 k-points) on 16 vCPUs (AMD EPYC), summing to 28 min.", "The learned potential PET-OMat, relaxations of the shaken end members, with the choice of their supercell (88 atoms): 89 s on 4 vCPUs (AMD EPYC).", "icet and the learned potential PET-OMat, search for a special quasirandom structure, and its relaxation to start DFT from (88 atoms): 89 s on 4 vCPUs (AMD EPYC).", "HSE06 single point with band energies (88 atoms, 4 k-points, bands at 1 k-point, spin-polarised): 3.8 min on 32 vCPUs (AMD EPYC).", "Together these used 21 vCPU-hours.", "Its runs, timed or not, include those on its pure end members."]}}